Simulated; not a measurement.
{"formula": "Cs3AuCl", "space_group": "P2_1/m", "property": "orbital make-up of the electronic states", "method": {"name": "r²SCAN+rVV10, with Löwdin's projections of the states", "program": "our DFT code", "known_error": "In our tests on 61 crystals, our DFT code and VASP agreed within 0.05 eV on a centre and 1 point on a share nine times in ten, but another choice of orbitals often changes a share by 10 to 60% of itself, and typically moves a centre by 0.1 eV, or by 0.3 for an early metal's d and 0.7 for a metal's p."}, "notes": ["Our DFT code projects the states on free atoms' orbitals, made orthogonal by Löwdin's method, and our own script averages over energy, so counts and shares are approximate.", "The values leave out spin–orbit coupling.", "The remaining notes are on the crystal's structure and ground state.", "r²SCAN+rVV10 can give a metal moments that are too large, or that the real one lacks, and can choose the wrong order."], "caution": "The crystal's structure or ground state is in some doubt; see the notes after the results.", "structure": {"cell": {"a": 8.583, "b": 4.856, "c": 13.306, "beta": 102.98}, "sites": [["Cs", "2e", 0.0194, 0.25, 0.3437], ["Cs", "2e", 0.2624, 0.25, 0.9939], ["Cs", "2e", 0.4672, 0.25, 0.6552], ["Au", "2e", 0.6352, 0.25, 0.1734], ["Cl", "2e", 0.7559, 0.25, 0.5068]], "relaxed_in": "r²SCAN+rVV10", "starting_structure": "a calculated one from the Alexandria database"}, "values": {"filled_shells": null, "shares_at_the_fermi_level_percent": null}, "ground_state": {"method": "r²SCAN+rVV10", "program": "our DFT code", "energy_above_hull_meV_per_atom": 80, "magnetic_order": "ferromagnetic", "kind_of_order_is_decided_in_this_method": false}, "notes_on_the_results": {"notes": ["A run for this analysis departs from the ground state's: a moment differs by 1.16 μB. So one of the two isn't converged, or they are in different states. For that reason its figures, which follow, don't count as the crystal's values. Filled states per atom, of the shells that this analysis covers, with their centre, and in brackets their mean energies around the 10% and the 90% mark: Cs 5p, 6.0 electrons at −10.81 eV (−11.03 to −10.64); Au 5d, 9.9 electrons at −4.28 eV (−4.35 to −4.21); Cl 3p, 5.8 electrons at −5.23 eV (−5.34 to −5.15). Energies are from the Fermi level, and states are counted down to −12 eV, or −17 for Cs 5p and Cl 3p. A shell may have gaps between its marks, and a little weight in a distant band can pull either one far out.", "A run for this analysis departs from the ground state's: a moment differs by 1.16 μB. So one of the two isn't converged, or they are in different states. For that reason its figures, which follow, don't count as the crystal's values. States at the Fermi level, per eV and per atom of each element: Au 5d 0.003 and Cl 3p 0.017. So the states there are 1% Cl 3p and 99% in other orbitals. All the states, of both spins, per eV and atom: 0.387 at the Fermi level. Below it they average 0.333 over 0.3 eV and 0.134 over 1.5 eV, and above it 0.548 and 0.802. Within 1.5 eV of the Fermi level, and averaged over about 0.1 eV, that density is highest (1.27) at +1.30 eV. Unaveraged, it is under 0.002, as in a gap or a very light band, from about −3.18 to −1.08 eV. The empty d shell of Cs isn't projected on, though those of Ca, Sr and Ba are. So the other atoms' figures take in part of that weight, and can read up to about a fifth higher than they would beside one of those three.", "The remaining notes are on the crystal's structure and ground state.", "The magnetic order is undecided, since a rougher run with opposed spins, which are slight within the atomic spheres, ended near or below parallel spins and wasn't followed up."]}, "run_times": {"this_property": ["Our DFT code, r²SCAN+rVV10 single point with density of states (10 atoms, 120 k-points, 560-point k-mesh for the density of states, spin-polarised): 5.9 min on 16 vCPUs (Intel Xeon).", "Our DFT code, r²SCAN+rVV10 single point with density of states (10 atoms, 385 k-points, 560-point k-mesh for the density of states, spin-polarised): 6.7 min on 32 vCPUs (Intel Xeon).", "Together these used 5.2 vCPU-hours."]}}